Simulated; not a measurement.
{"series": "Loss of F from MoFₙCl₅₋ₙ as a radical, in the gas", "what_changes": "the number of F ligands, n", "about": "These values are gathered from the members' own records, and the series may have further members that aren't given here. A pair of members is compared in the methods that have both. The methods disagree on it if two put it in opposite orders, each by more than any stated margin, and it's otherwise too close to tell if one is within that margin. Signs are counted likewise. A percentage is null where the mean size is within the margin. Agreement between methods doesn't show that they're right.", "quantities": [{"quantity": "the reaction's enthalpy at 298 K, in kJ/mol", "methods_and_checks": ["Single points, in Gaussian bases, on PBE0-D3(BJ) structures, with shared vibrational and spin–orbit terms. CCSD(T) is in a triple-zeta basis, with MP2's correction to quadruple zeta. A member may never have been made. The check that follows covers only the members that are marked as within it. On 30 measured transition metals' bond enthalpies (nearly all to F, Cl or methyl, and none of them to Zr or Hf), ωB97M-V is off by a mean of 18 kJ/mol (4.8%), and passes the marks that were set beforehand."], "members": [{"member": "MoFCl4", "note": "It's within the check.", "ωB97M-V": 312.0, "PBE0-D3(BJ)": 314.2, "r²SCAN-D4": 348.8, "ωB97M(2)": 326.2, "CCSD(T)": 315.7}, {"member": "MoF2Cl3", "note": "It's within the check.", "ωB97M-V": 333.1, "PBE0-D3(BJ)": 334.1, "r²SCAN-D4": 371.4, "ωB97M(2)": 346.6, "CCSD(T)": 335.4}, {"member": "MoF3Cl2", "note": "It's within the check.", "ωB97M-V": 351.0, "PBE0-D3(BJ)": 350.2, "r²SCAN-D4": 389.0, "ωB97M(2)": 364.1, "CCSD(T)": 352.9}, {"member": "MoF4Cl", "note": "It's within the check.", "ωB97M-V": 371.1, "PBE0-D3(BJ)": 368.8, "r²SCAN-D4": 408.4, "ωB97M(2)": 382.7, "CCSD(T)": 372.0}, {"member": "MoF5", "note": "It's within the check.", "ωB97M-V": 386.5, "PBE0-D3(BJ)": 383.2, "r²SCAN-D4": 424.3, "ωB97M(2)": 395.7, "CCSD(T)": 384.4}], "agreement": {"margin": 4.0, "all methods": {"on_each_member's_sign": {"agree": 5, "disagree": 0}, "on_each_pair's_order": {"agree": 10, "disagree": 0}}, "PBE0-D3(BJ) against ωB97M-V": {"on_each_member's_sign": {"agree": 5, "disagree": 0}, "on_each_pair's_order": {"agree": 10, "disagree": 0}, "mean_difference": -0.64, "mean_absolute_difference_as_percent_of_the_mean_size": 0.5, "mean_absolute_difference_in_changes_between_members_as_percent_of_their_mean_size": 7.6}, "r²SCAN-D4 against ωB97M-V": {"on_each_member's_sign": {"agree": 5, "disagree": 0}, "on_each_pair's_order": {"agree": 10, "disagree": 0}, "mean_difference": 37.6, "mean_absolute_difference_as_percent_of_the_mean_size": 10.7, "mean_absolute_difference_in_changes_between_members_as_percent_of_their_mean_size": 2.0}, "ωB97M(2) against ωB97M-V": {"on_each_member's_sign": {"agree": 5, "disagree": 0}, "on_each_pair's_order": {"agree": 10, "disagree": 0}, "mean_difference": 12.3, "mean_absolute_difference_as_percent_of_the_mean_size": 3.5, "mean_absolute_difference_in_changes_between_members_as_percent_of_their_mean_size": 6.4}, "CCSD(T) against ωB97M-V": {"on_each_member's_sign": {"agree": 5, "disagree": 0}, "on_each_pair's_order": {"agree": 10, "disagree": 0}, "mean_difference": 1.34, "mean_absolute_difference_as_percent_of_the_mean_size": 0.6, "mean_absolute_difference_in_changes_between_members_as_percent_of_their_mean_size": 7.0}}}, {"quantity": "the length of the bond that breaks, in Å", "methods_and_checks": ["Relaxed in PBE0-D3(BJ), in the DFT code. On 33 measured gas-phase bond lengths, PBE0-D3(BJ) is off by a mean of 0.009 Å (0.5%), and passes the marks that were set beforehand."], "members": [{"member": "MoFCl4", "PBE0-D3(BJ)": 1.805}, {"member": "MoF2Cl3", "PBE0-D3(BJ)": 1.803}, {"member": "MoF3Cl2", "PBE0-D3(BJ)": 1.871}, {"member": "MoF4Cl", "PBE0-D3(BJ)": 1.867}, {"member": "MoF5", "PBE0-D3(BJ)": 1.863}]}]}